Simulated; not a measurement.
{"material": "amorphous SiO₂/largely crystalline HfO₂ with an oxide layer of 75% Ho and 25% U", "family": "dipole layers between amorphous silica and largely crystalline hafnia", "design": {"dopant": "U", "codopant": "Ho", "share": 75}, "added_cations_1e14_per_cm2": {"Ho": 5.44, "U": 1.81}, "method": "Learned potentials made this structure. NEP89 quenched the two films, and PET-MAD relaxed them, and then, with every mass set to 25 u, melted the middle of the stack at 5000 K, held it at 3200 K for 4.5 ps, cooled it to 1400 K in 9 ps and then to 100 K, and relaxed it. r²SCAN in our DFT code at 500 eV (PAW, Γ point, dipole correction) then relaxed it for up to 12 steps, towards 0.12 eV/Å. Atoms tagged 0 stayed where the potentials put them, and those tagged 2 moved as one body. The undoped stacks' and crystalline oxides' values were calculated beforehand in our DFT code, with the same PAW files. A threshold shift is the vacuum step of a blank, which is the same stack with a layer of HfO₂, less this stack's. The learned potential is poor for open 4f shells, so it melted Y in place of Ho, and only the DFT relaxation tells the two apart. There Ho is trivalent, with its 4f electrons held in the core, so their levels are left out of the gap.", "check_against_measurements": "This method missed its check: for six elements, differences between mean shifts were 0.32 V off, where 0.25 was allowed and predicting no change gives 0.44. That supports a large change's direction, and not its size. The other quantities are unchecked. No measured shift was compared for Ho. No measured shift was compared for U.", "limits": "There is no silicon channel, gate metal or fixed charge, and the layer was put at the interface by hand. The potentials have no explicit long-range electrostatics. PET-MAD's energies favour large dipoles more than r²SCAN's do, so it probably exaggerates differences between layers. The slab's free faces can set its gap. The melt's height is fixed by an assumed volume for each oxide, which the added thickness mostly repeats.", "note": "This is one small glass. Its step scatters from glass to glass by 0.6 to 1.2 V, depending on the layer, so only the mean of many is a prediction. A state's shares are as our DFT code divides it among the atoms, and another division would give other shares.", "caution": "Some of these results are doubtful; see the notes after them.", "zero_of_the_shifts": "The blank only adds HfO₂ to HfO₂, which should shift nothing, yet its vacuum step lies 0.26 ± 0.05 V from that of the stack with no layer, for an unknown cause. So the zero of these shifts is unsure by about that much, and those from the blank were mostly more negative than the measured ones. This layer's mean shift is negative from the blank and positive from the stack with no layer, so the calculation doesn't show which way it moves a threshold.", "threshold_shift_of_all_cells_V": {"mean": -0.225, "standard_error": 0.073, "cells": 126, "mean_from_the_stack_with_no_layer": 0.042}, "r2SCAN": {"vacuum_step_hafnia_less_silica_eV": -1.241, "slab_gap_eV": 1.686, "highest_filled_state_shares": {"Si": 0.0, "O": 0.96, "Hf": 0.02, "U": 0.01, "Ho": 0.01}, "lowest_empty_state_shares": {"Si": 0.0, "O": 0.13, "Hf": 0.01, "U": 0.86, "Ho": 0.0}, "threshold_shift_V": -0.6, "largest_force_left_eV_per_angstrom": 0.1, "dopants": {"Ho": {"effective_coordination_number": 5.05, "oxygen_bond_angstrom": 2.233, "share_of_its_oxygens_on_Si": 0.43, "share_of_its_oxygens_on_Hf": 0.5}, "U": {"effective_coordination_number": 6.27, "oxygen_bond_angstrom": 2.131, "share_of_its_oxygens_on_Si": 0.08, "share_of_its_oxygens_on_Hf": 0.62}}, "Si_O_Si_bridges": 41, "oxygens_on_one_Si": 14, "O_O_bonds": 0}, "structure_from_the_learned_potentials": {"cell_angstrom": [10.5, 10.5, 30.0], "elements": "Si O O O O Si Si O O O Si O Si O O Si Si O Si Si O O O O O O O Si O O Si O O O O O O O Si O Si Si O O Si O Si O O O O Si O O O O Si O O O Si O O Si O O Si O O Si Si Si O O O O Hf O O Hf Hf O O O O O Hf O O O O O Hf O O O Hf O O O O O O Hf O O Hf Hf Hf O O O O O Hf O O Hf Hf Hf O O Hf O O Hf O O O O Hf Hf O O Hf O Hf O Hf Hf O Hf Hf O O O O U O O O Ho O O Ho O O O Ho O Ho O O Ho O Ho U", "tags": "11111010010010001101010101001101001111001001101010010010000111100101101111211121121112111212112221221111212212122111111222222121212211222212222211111111111111111111111", "positions_angstrom": [[4.834, 8.52, 16.972], [9.723, 9.848, 11.76], [3.42, 8.442, 11.854], [9.572, 5.823, 11.01], [3.639, 1.658, 15.663], [1.683, 9.349, 6.191], [8.16, 6.39, 10.345], [3.358, 4.165, 8.787], [4.925, 0.256, 5.949], [7.054, 5.374, 10.892], [9.61, 0.079, 6.375], [5.833, 0.377, 8.415], [4.774, 2.459, 11.304], [0.012, 7.313, 9.067], [5.95, 8.423, 5.619], [5.747, 9.278, 8.685], [7.762, 1.75, 10.226], [8.82, 2.479, 11.185], [7.364, 8.308, 6.463], [8.076, 5.049, 14.299], [2.105, 6.207, 8.034], [5.601, 7.654, 15.821], [8.967, 1.576, 6.197], [8.502, 9.347, 16.075], [4.511, 8.769, 7.74], [5.382, 8.679, 10.147], [7.072, 8.589, 8.047], [4.584, 9.181, 6.146], [5.602, 8.328, 18.428], [4.264, 1.713, 12.618], [1.116, 0.447, 8.496], [4.859, 4.096, 11.629], [8.209, 4.13, 6.888], [3.106, 8.949, 5.468], [7.993, 6.326, 15.28], [5.259, 6.741, 12.055], [6.231, 2.162, 10.637], [8.104, 7.948, 10.756], [8.014, 2.541, 7.119], [8.266, 6.064, 8.788], [2.027, 8.208, 12.647], [0.682, 6.831, 7.663], [0.907, 7.991, 6.584], [2.041, 7.216, 13.891], [8.169, 9.468, 11.444], [1.533, 2.036, 8.481], [7.837, 2.392, 15.95], [8.243, 2.182, 8.691], [1.408, 5.293, 10.385], [2.145, 10.183, 7.503], [6.48, 2.259, 6.712], [0.646, 0.067, 11.602], [10.131, 0.107, 7.933], [10.202, 5.732, 7.007], [7.579, 3.859, 15.306], [7.892, 6.78, 6.294], [8.597, 5.654, 7.238], [3.987, 2.076, 7.521], [8.492, 9.428, 6.056], [7.744, 0.097, 10.342], [5.9, 5.26, 12.011], [3.727, 6.539, 9.993], [6.616, 5.122, 13.47], [5.31, 1.259, 7.153], [0.48, 10.253, 5.497], [3.622, 2.106, 10.166], [3.064, 2.584, 8.719], [1.17, 10.436, 10.048], [7.312, 9.46, 12.788], [2.675, 5.5, 9.354], [4.459, 7.618, 10.968], [0.386, 6.613, 10.498], [0.09, 5.455, 20.844], [8.547, 7.774, 18.645], [1.949, 9.308, 22.718], [5.173, 3.323, 19.794], [5.255, 1.486, 16.919], [5.599, 5.644, 18.761], [8.948, 9.308, 22.717], [2.115, 1.629, 17.086], [1.912, 6.479, 20.484], [3.699, 8.982, 24.531], [7.022, 7.886, 20.602], [1.538, 3.679, 13.837], [6.659, 1.384, 15.401], [1.945, 1.335, 22.517], [9.056, 1.241, 20.378], [1.95, 5.522, 18.733], [3.767, 5.491, 20.854], [5.448, 4.056, 22.717], [5.291, 3.675, 17.088], [8.949, 4.06, 22.72], [7.272, 9.32, 19.16], [3.71, 0.568, 20.865], [3.698, 1.289, 24.471], [0.197, 6.541, 24.482], [3.7, 10.421, 23.0], [2.312, 3.206, 19.67], [7.198, 6.54, 24.476], [1.949, 4.06, 22.715], [0.242, 0.11, 20.935], [8.869, 0.084, 18.69], [3.807, 1.894, 18.246], [5.508, 1.428, 20.35], [0.201, 3.73, 24.53], [7.193, 0.057, 20.872], [5.448, 7.836, 24.107], [0.197, 10.423, 23.001], [8.805, 6.538, 20.279], [7.197, 3.73, 24.532], [7.272, 5.302, 20.808], [0.197, 8.984, 24.53], [8.946, 1.336, 22.52], [7.49, 2.546, 20.283], [5.208, 6.938, 20.249], [3.848, 4.988, 14.365], [0.638, 7.82, 19.756], [7.02, 4.057, 19.059], [1.874, 8.773, 18.483], [8.948, 7.836, 24.107], [8.949, 6.587, 22.523], [3.7, 6.54, 24.479], [5.448, 2.584, 24.106], [5.446, 1.335, 22.52], [0.198, 1.29, 24.473], [1.811, 1.368, 20.427], [7.196, 8.981, 24.531], [1.923, 0.214, 18.71], [5.446, 6.583, 22.523], [0.399, 8.881, 17.148], [8.948, 2.585, 24.106], [1.947, 7.837, 24.11], [5.147, 10.001, 16.362], [9.368, 4.723, 13.495], [0.199, 5.175, 23.008], [5.449, 9.306, 22.715], [3.699, 5.174, 23.006], [7.199, 1.289, 24.477], [9.939, 0.239, 16.78], [7.199, 5.172, 23.005], [1.947, 6.587, 22.526], [1.948, 2.585, 24.103], [7.2, 10.423, 23.003], [3.698, 3.731, 24.53], [0.844, 1.581, 12.122], [3.655, 5.649, 16.805], [0.538, 5.826, 16.011], [3.684, 4.266, 18.407], [0.969, 7.652, 11.526], [3.364, 7.878, 19.931], [1.583, 9.802, 12.777], [9.362, 7.376, 16.69], [9.171, 1.643, 15.544], [7.573, 2.651, 17.542], [2.454, 1.536, 13.787], [10.49, 2.587, 20.396], [1.177, 0.586, 15.674], [8.826, 5.108, 18.72], [6.794, 9.609, 14.836], [6.013, 0.5, 18.644], [5.576, 5.461, 15.704], [3.256, 8.345, 17.134], [2.082, 3.65, 16.921], [0.298, 3.962, 18.745], [0.192, 1.942, 17.78], [10.393, 3.588, 12.06], [2.137, 5.272, 15.129]]}, "structure_after_r2SCAN": {"cell_angstrom": [10.5, 10.5, 30.0], "elements": "Si O O O O Si Si O O O Si O Si O O Si Si O Si Si O O O O O O O Si O O Si O O O O O O O Si O Si Si O O Si O Si O O O O Si O O O O Si O O O Si O O Si O O Si O O Si Si Si O O O O Hf O O Hf Hf O O O O O Hf O O O O O Hf O O O Hf O O O O O O Hf O O Hf Hf Hf O O O O O Hf O O Hf Hf Hf O O Hf O O Hf O O O O Hf Hf O O Hf O Hf O Hf Hf O Hf Hf O O O O U O O O Ho O O Ho O O O Ho O Ho O O Ho O Ho U", "tags": "11111010010010001101010101001101001111001001101010010010000111100101101111211121121112111212112221221111212212122111111222222121212211222212222211111111111111111111111", "positions_angstrom": [[4.744, 8.671, 16.713], [9.726, 9.868, 11.76], [3.418, 8.454, 11.825], [9.582, 5.808, 10.984], [3.615, 1.902, 15.522], [1.683, 9.349, 6.191], [8.169, 6.387, 10.34], [3.358, 4.165, 8.787], [4.925, 0.256, 5.949], [7.051, 5.387, 10.887], [9.61, 0.079, 6.375], [5.833, 0.377, 8.415], [4.774, 2.433, 11.276], [0.012, 7.313, 9.067], [5.95, 8.423, 5.619], [5.747, 9.278, 8.685], [7.762, 1.746, 10.213], [8.79, 2.486, 11.19], [7.364, 8.308, 6.463], [8.034, 5.124, 14.211], [2.105, 6.207, 8.034], [5.526, 7.777, 15.601], [8.967, 1.576, 6.197], [8.382, 9.478, 15.928], [4.511, 8.769, 7.74], [5.4, 8.67, 10.146], [7.072, 8.589, 8.047], [4.584, 9.181, 6.146], [5.467, 8.458, 18.185], [4.266, 1.696, 12.589], [1.116, 0.447, 8.496], [4.835, 4.081, 11.552], [8.209, 4.13, 6.888], [3.106, 8.949, 5.468], [7.904, 6.47, 15.076], [5.238, 6.724, 12.041], [6.226, 2.131, 10.615], [8.155, 7.949, 10.714], [8.014, 2.541, 7.119], [8.266, 6.064, 8.788], [2.019, 8.268, 12.61], [0.682, 6.831, 7.663], [0.907, 7.991, 6.584], [2.008, 7.316, 13.883], [8.194, 9.472, 11.372], [1.533, 2.036, 8.481], [7.784, 2.422, 15.685], [8.243, 2.182, 8.691], [1.414, 5.303, 10.388], [2.145, 10.183, 7.503], [6.48, 2.259, 6.712], [0.636, 0.105, 11.572], [10.131, 0.107, 7.933], [10.202, 5.732, 7.007], [7.665, 3.996, 15.325], [7.892, 6.78, 6.294], [8.597, 5.654, 7.238], [3.987, 2.076, 7.521], [8.492, 9.428, 6.056], [7.789, 0.095, 10.268], [5.864, 5.239, 11.967], [3.733, 6.543, 9.973], [6.54, 5.042, 13.437], [5.31, 1.259, 7.153], [0.48, 10.253, 5.497], [3.618, 2.081, 10.15], [3.064, 2.584, 8.719], [1.175, 10.423, 10.035], [7.273, 9.461, 12.662], [2.675, 5.5, 9.354], [4.458, 7.618, 10.953], [0.389, 6.619, 10.494], [-0.118, 5.61, 20.541], [8.407, 7.817, 18.378], [1.709, 9.425, 22.429], [4.924, 3.493, 19.648], [5.271, 1.628, 16.694], [5.422, 5.822, 18.516], [8.708, 9.425, 22.428], [2.104, 1.786, 16.921], [1.683, 6.682, 20.21], [3.459, 9.099, 24.242], [6.883, 8.002, 20.346], [1.502, 3.749, 13.73], [6.568, 1.526, 15.041], [1.705, 1.452, 22.228], [8.807, 1.397, 20.112], [1.759, 5.655, 18.502], [3.544, 5.619, 20.515], [5.208, 4.173, 22.428], [5.339, 3.858, 17.036], [8.709, 4.177, 22.431], [7.168, 9.429, 18.887], [3.454, 0.631, 20.597], [3.458, 1.406, 24.182], [-0.043, 6.658, 24.192], [3.46, 10.538, 22.711], [2.119, 3.248, 19.335], [6.959, 6.657, 24.187], [1.71, 4.177, 22.426], [-0.007, 0.235, 20.652], [8.774, 0.185, 18.457], [3.831, 1.92, 18.102], [5.22, 1.497, 20.01], [-0.039, 3.847, 24.241], [6.978, 0.162, 20.59], [5.208, 7.952, 23.818], [-0.043, 10.54, 22.712], [8.554, 6.585, 20.006], [6.957, 3.847, 24.243], [7.004, 5.404, 20.518], [-0.042, 9.1, 24.241], [8.706, 1.453, 22.231], [7.207, 2.64, 19.953], [5.058, 7.114, 20.009], [3.784, 5.075, 14.258], [0.509, 8.025, 19.426], [6.807, 4.125, 18.706], [1.786, 8.912, 18.174], [8.708, 7.953, 23.818], [8.71, 6.704, 22.234], [3.46, 6.657, 24.19], [5.208, 2.701, 23.817], [5.206, 1.452, 22.231], [-0.042, 1.407, 24.184], [1.538, 1.458, 20.173], [6.956, 9.098, 24.242], [1.752, 0.339, 18.449], [5.206, 6.7, 22.234], [0.322, 9.002, 16.823], [8.708, 2.702, 23.817], [1.707, 7.954, 23.821], [5.072, 10.152, 16.109], [9.314, 4.781, 13.396], [-0.041, 5.292, 22.718], [5.209, 9.423, 22.425], [3.459, 5.29, 22.716], [6.959, 1.406, 24.188], [9.893, 0.368, 16.575], [6.959, 5.289, 22.716], [1.707, 6.704, 22.237], [1.708, 2.702, 23.813], [6.96, 10.54, 22.714], [3.458, 3.848, 24.241], [0.822, 1.63, 12.054], [3.55, 5.801, 16.643], [0.443, 5.901, 15.903], [3.545, 4.473, 18.348], [0.957, 7.663, 11.522], [3.209, 8.024, 19.655], [1.599, 9.861, 12.724], [9.274, 7.526, 16.452], [9.115, 1.675, 15.253], [7.401, 2.491, 17.277], [2.424, 1.618, 13.697], [10.263, 2.725, 20.089], [1.197, 0.735, 15.506], [8.6, 5.111, 18.455], [6.725, 9.738, 14.645], [5.906, 0.548, 18.384], [5.502, 5.601, 15.576], [3.166, 8.5, 16.826], [2.041, 3.804, 16.727], [0.127, 4.096, 18.443], [0.11, 2.12, 17.495], [10.354, 3.616, 12.011], [2.07, 5.355, 15.025]]}, "notes_on_the_results": {"known_limit": "Where our DFT code holds a lanthanide's 4f shell in the core, it uses pslibrary's PAW files with an added f projector. That projector was set by agreement with VASP, so a repeat in VASP isn't wholly independent. "}, "run_times": ["melt and quench of 2 cells with the learned potential PET-MAD, 64 runs (167 atoms): 2,405 to 5,706 s each on 4 vCPUs (AMD EPYC, Intel Xeon).", "r²SCAN relaxation in our DFT code, 128 runs (167 atoms): 357 to 2,439 s each on 16 vCPUs (AMD EPYC, Intel Xeon).", "HSE06 single point in our DFT code, 4 runs (167 atoms): 671 to 1,507 s each on 16 vCPUs (AMD EPYC, Intel Xeon)."]}